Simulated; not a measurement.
{"formula": "BaVF5", "space_group": "P2_12_12_1", "property": "a calculation that gave no result", "of": {"calculation": "piezoelectricity"}, "method": {"name": "piezoelectricity, for the crystal as relaxed in r²SCAN+U (U = 1 eV on V)", "program": "dft"}, "notes": ["Perturbation theory here doesn't take r²SCAN+U with spin. So this calculation moves atoms for the vibrations and the Born charges, and takes the electronic permittivity from HSE06, or failing that from PBEsol. It also repeats the whole in PBEsol, for comparison.", "The remaining notes are on the crystal's structure and ground state.", "In our tests on five chlorides and bromides, the gap in r²SCAN with a U was up to 1.5 eV too narrow. We have tested no fluoride, whose gap may be several eV too narrow.", "r²SCAN+U can choose the wrong magnetic order, or give one to a crystal that really has none."], "structure": {"cell": {"a": 5.07, "b": 5.622, "c": 14.093}, "sites": [["Ba", "4a", 0.2168, 0.1575, 0.1583], ["V", "4a", 0.198, 0.1459, 0.4141], ["F", "4a", -0.0076, 0.8701, 0.0046], ["F", "4a", 0.048, 0.8916, 0.4839], ["F", "4a", 0.0995, 0.6499, 0.1754], ["F", "4a", 0.1464, 0.0742, 0.8289], ["F", "4a", 0.1737, 0.5935, 0.8414]], "relaxed_in": "r²SCAN+U (U = 1 eV on V)", "starting_structure": "a guess, made by putting other elements into another crystal's structure, and relaxing or resizing it with learned potentials"}, "ground_state": {"method": "r²SCAN+U", "program": "dft", "energy_above_hull_meV_per_atom": 0, "magnetic_order": "antiferromagnetic"}, "notes_on_the_results": {"notes": ["Under a small strain the magnetic atoms' orbitals changed their filling, so the response couldn't be followed."]}, "run_times": {"this_calculation": ["r²SCAN+U finite-difference Γ-point phonons with their ground state (28 atoms, 40 k-points, spin-polarised): 80 min on 16 vCPUs (Intel Xeon).", "r²SCAN+U single point with Berry-phase polarisation, 45 runs (28 atoms, spin-polarised): from 38 s (60 k-points) to 3.5 min (126 k-points) on 16 vCPUs, summing to 63 min.", "HSE06 single point (28 atoms, 12 k-points, spin-polarised): 19 min on 16 vCPUs (Intel Xeon).", "HSE06 DFPT permittivity and Born charges with their ground state (28 atoms, 12 k-points, further k-points of its own for the field's response, spin-polarised): 21 min on 32 vCPUs (Intel Xeon).", "Together these used 54 vCPU-hours."]}}